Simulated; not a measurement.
{"formula": "Mn2Fe3", "space_group": "P4/mmm", "property": "electric field gradients and quadrupole couplings", "method": {"name": "r²SCAN", "program": "dft", "known_error": "In our tests on 74 crystals, none a known magnet or with a U, 83 quadrupole couplings lay typically 10% from the measured ones, but small ones can be far off, and in four salts with nearly degenerate d orbitals Fe's Mössbauer splittings were mostly 1.6 to 3 times too large."}, "notes": ["The gradients are for atoms at rest. Vzz is the tensor's principal value of largest size. A coupling is the size of eQVzz/h, for the isotope's tabulated quadrupole moment Q (Stone, IAEA, INDC(NDS)-0833, 2021). A site's number counts its element's sites in the structure's order.", "The remaining notes are on the crystal's structure and ground state.", "r²SCAN puts the magnetic metals Cr, Fe and Co too low in energy beside many of their compounds, so one that has been made can seem unstable, most of all where that element is among its competing phases.", "r²SCAN can give a metal moments that are too large, or that the real one lacks, and can choose the wrong order.", "r²SCAN's large moments on Mn made several metals' volumes over 5% too large in our tests."], "caution": "Some of these results are doubtful; see the notes after them.", "structure": {"cell": {"a": 2.697, "c": 17.594}, "sites": [["Mn", "2g", 0, 0, 0.1906], ["Mn", "2g", 0, 0, 0.3963], ["Fe", "1a", 0, 0, 0], ["Fe", "1d", 0.5, 0.5, 0.5], ["Fe", "2h", 0.5, 0.5, 0.0896], ["Fe", "2h", 0.5, 0.5, 0.2927]], "relaxed_in": "r²SCAN", "starting_structure": "a guess, made by putting other elements into another crystal's structure, and relaxing or resizing it with learned potentials"}, "values": {"sites": {"Mn1": {"Vzz_1e21_V_per_m2": -0.98, "asymmetry": 0.0, "Vzz_axis": "along c", "isotope": "55Mn", "quadrupole_coupling_size_MHz": 7.82, "highest_NQR_line_MHz": 2.35}, "Mn2": {"Vzz_1e21_V_per_m2": -0.92, "asymmetry": 0.0, "Vzz_axis": "along c", "isotope": "55Mn", "quadrupole_coupling_size_MHz": 7.31, "highest_NQR_line_MHz": 2.19}, "Fe1": {"Vzz_1e21_V_per_m2": -0.84, "asymmetry": 0.0}, "Fe2": {"Vzz_1e21_V_per_m2": -0.98, "asymmetry": 0.0}, "Fe3": {"Vzz_1e21_V_per_m2": 0.96, "asymmetry": 0.0}, "Fe4": {"Vzz_1e21_V_per_m2": -1.43, "asymmetry": 0.0}}}, "ground_state": {"method": "r²SCAN", "program": "dft", "energy_above_hull_meV_per_atom": 123, "magnetic_order": "ferrimagnetic"}, "notes_on_the_results": {"notes": ["By Löwdin's projections, Mn1's d orbitals hold 5.71 electrons, and dxy + dx²−y² − (dxz + dyz)/2 − dz² is −0.03, with z along the axis of Vzz; Mn2's d orbitals hold 5.70 electrons, and dxy + dx²−y² − (dxz + dyz)/2 − dz² is −0.03, with z along the axis of Vzz. These counts move charge from anions to cations, so they compare only between sites with like neighbours, and to about 0.03 electron. A positive imbalance makes Vzz more positive, but uneven p orbitals, which aren't counted, often outweigh it.", "At Fe1, Fe2, Fe3 and Fe4, a coarser mesh of k-points may change the gradient by up to a quarter, or by 0.04 × 10²¹ V/m² where it is small.", "The gradients are those of the magnetic state, whose order, uneven filling of the orbitals or slight distortion can give a site a gradient or an asymmetry that the structure's symmetry forbids. Where it makes a site's atoms differ, the largest is given. Vzz runs from −0.98 to +0.44 at Mn1, from −0.92 to −0.83 at Mn2, from −0.05 to +0.96 at Fe3 and from −1.43 to −1.18 at Fe4. An NQR line leaves out the hyperfine field of that order, which would split it.", "The remaining notes are on the crystal's structure and ground state.", "A non-collinear magnetic order, of which none was calculated, is likely to be lower.", "In its magnetic order, a distortion shifts atoms by up to 0.04 Å, which is averaged out in the structure that is given."]}, "run_times": {"this_property": ["r²SCAN single point with electric field gradients, 2 runs (10 atoms, spin-polarised): 68 s (1,444 k-points) and 2.4 min (3,072 k-points) on 16 vCPUs (AMD EPYC).", "r²SCAN single point (10 atoms, 676 k-points, spin-polarised): 2.7 min on 4 vCPUs (AMD EPYC).", "Together these used 67 vCPU-minutes."]}}